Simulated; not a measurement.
{"formula": "Rb3U2Ge2O11", "space_group": "P2_1/c", "property": "relaxed structure and formation energy", "method": {"name": "r²SCAN+U (U = 1 eV on uranium)", "program": "dft", "known_error": "On oxides and halides of Ce and uranium in our tests, it missed measured formation enthalpies by 0.04 eV per atom on average."}, "notes": ["A learned potential took the relaxation's first steps, and DFT finished it. No distortion of lower symmetry was looked for, except any that an order of spins or orbitals brings, so the crystal may be unstable against one.", "The values with spin–orbit coupling rest on a further run, with no atom moved and the spins started along c. All the others leave it out.", "The hull is built from a list of measured and predicted phases of these elements, in the same method. Most of those were relaxed by a learned potential and then loosely by DFT, which in a few left the potential's cell as it was.", "The energies of the metals with a U, and of O₂, F₂ and Cl₂, each have a shift that is fitted to measured formation enthalpies.", "A label such as Rb1 counts that element's sites, in the structure's order.", "The formation energy is relative to bcc Rb, uranium's fitted energy, diamond Ge and O₂'s fitted energy.", "Our list of phases has no other structure of this formula, so none was compared.", "The moments on uranium are the spins alone, without the orbital moment, which opposes the spin and is usually as large or larger. The real moments on uranium, and their order, may be quite different, or they may vanish.", "Uranium has no stable isotope, so this crystal is radioactive.", "The formation energy isn't corrected for spin–orbit coupling.", "In our tests on UO₂, CeO₂ and CeF₃, the gap in r²SCAN+U was about 1 to 3 eV too narrow (against the measured gaps in Chen and Kaltsoyannis, J. Phys. Chem. C 126, 11426, 2022; Lukens et al., Chemical Science, 2023; and Itoh et al., Journal of Luminescence, 2009).", "With spin–orbit coupling a gap in r²SCAN+U is usually too narrow, so it needn't be nearer the real one than the gap without.", "r²SCAN+U can choose the wrong magnetic order, or give one to a crystal that really has none."], "caution": "Some of these results are doubtful; see the notes after them.", "structure": {"cell": {"a": 6.991, "b": 12.24, "c": 15.765, "beta": 105.32}, "sites": [["Rb", "4e", 0.006, 0.1501, 0.5886], ["Rb", "4e", 0.0475, 0.6605, 0.1615], ["Rb", "4e", 0.4884, 0.1729, 0.0747], ["U", "2a", 0, 0, 0], ["U", "2d", 0.5, 0, 0.5], ["U", "4e", 0.3464, 0.5571, 0.7439], ["Ge", "4e", 0.2019, 0.0722, 0.8243], ["Ge", "4e", 0.4564, 0.2079, 0.3408], ["O", "4e", 0.0364, 0.607, 0.7393], ["O", "4e", 0.0469, 0.1484, 0.0027], ["O", "4e", 0.1893, 0.5224, 0.4048], ["O", "4e", 0.2415, 0.053, 0.4761], ["O", "4e", 0.268, 0.5224, 0.6135], ["O", "4e", 0.2939, 0.1145, 0.2746], ["O", "4e", 0.3128, 0.1932, 0.8787], ["O", "4e", 0.3362, 0.0238, 0.7527], ["O", "4e", 0.3942, 0.6446, 0.0658], ["O", "4e", 0.4049, 0.73, 0.7227], ["O", "4e", 0.4198, 0.5941, 0.8767]], "relaxed_in": "r²SCAN+U (U = 1 eV on uranium)", "before_relaxation": {"source": "a calculated one from the Materials Project", "space_group": "P2_1/c", "cell": {"a": 7.063, "b": 12.407, "c": 15.912, "beta": 105.37}, "sites": [["Rb", "4e", 0.0094, 0.15, 0.5882], ["Rb", "4e", 0.0468, 0.6596, 0.1619], ["Rb", "4e", 0.489, 0.1727, 0.0746], ["U", "2a", 0, 0, 0], ["U", "2d", 0.5, 0, 0.5], ["U", "4e", 0.3465, 0.5568, 0.7438], ["Ge", "4e", 0.2011, 0.073, 0.8248], ["Ge", "4e", 0.4566, 0.2077, 0.3409], ["O", "4e", 0.0382, 0.6049, 0.7401], ["O", "4e", 0.0466, 0.1489, 0.0044], ["O", "4e", 0.1901, 0.5207, 0.4063], ["O", "4e", 0.2387, 0.0517, 0.476], ["O", "4e", 0.264, 0.5227, 0.6144], ["O", "4e", 0.2979, 0.1137, 0.2732], ["O", "4e", 0.3092, 0.195, 0.8787], ["O", "4e", 0.3392, 0.025, 0.7543], ["O", "4e", 0.3964, 0.6443, 0.0651], ["O", "4e", 0.4031, 0.728, 0.7212], ["O", "4e", 0.4219, 0.5922, 0.875]]}}, "values": {"formation_energy_eV_per_atom": -2.642, "energy_above_hull_meV_per_atom": 0, "band_gap_eV": 1.68, "gap_is_direct": true, "least_direct_gap_eV": 1.68, "density_g_per_cm3": 5.38, "volume_Å3_per_atom": 18.07, "magnetic_order": "ferromagnetic", "kind_of_order_is_decided_in_this_method": false, "net_moment_μB_per_formula_unit": 1.0, "band_gap_with_spin_orbit_eV": 1.43, "dimensions_of_bonding": 3, "is_polar": false, "nearest_neighbours_Å": {"Ge–O": 1.74, "U–O": 1.84, "Rb–O": 2.77}, "neighbours": {"Rb1 and Rb3": "7 O at 2.86 to 3.40 Å [more O from 3.60 Å]", "Rb2": "8 O at 2.77 to 3.42 Å [1 more O at 3.74 Å]", "U1 and U2": "6 O (2 at 1.84 to 1.86 and 4 at 2.20 to 2.27 Å, the nearest two 180° apart) [UO₆ octahedron, uneven bonds]", "U3": "6 O at 2.03 to 2.24 Å [UO₆ octahedron, uneven bonds, angles 86 to 93°]", "Ge1 and Ge2": "4 O at 1.74 to 1.78 Å [GeO₄ tetrahedron, angles 107 to 113°]", "O1 and O8": "1 Ge at 1.75 Å, 1 U at 2.23 to 2.24 Å and 2 Rb at 2.86 to 3.35 Å", "O2": "1 U at 1.84 Å and 3 Rb (1 at 2.86, 1 at 3.01 and 1 at 3.42 Å)", "O3 and O6": "1 Ge at 1.74 to 1.75 Å, 1 U at 2.21 to 2.26 Å and 1 Rb at 2.86 to 2.88 Å", "O4": "1 U at 1.86 Å and 3 Rb (1 at 2.86, 1 at 2.97 and 1 at 3.05 Å)", "O5": "2 U at 2.03 and 2.24 Å (141° apart) and 1 Rb at 2.99 Å", "O7": "2 Ge at 1.77 and 1.78 Å (128° apart) and 2 Rb at 3.02 Å", "O9": "1 Ge at 1.75 Å, 1 U at 2.27 Å and 3 Rb (1 at 3.18, 1 at 3.19 and 1 at 3.40 Å)", "O10": "1 Ge at 1.74 Å, 1 U at 2.20 Å and 2 Rb at 2.77 and 3.30 Å", "O11": "2 U at 2.07 and 2.20 Å (136° apart) and 2 Rb at 2.98 and 3.24 Å"}, "shortest_distances_of_other_pairs_Å": {"Ge–Ge": 3.2, "Rb–Ge": 3.53, "U–Ge": 3.53, "Rb–Rb": 3.86, "Rb–U": 3.9, "U–U": 3.96}, "lowest_mixture_of_other_formulas": [{"formula": "Rb2Ge4O9", "space_group": "P-3c1", "share_of_atoms": 0.417, "formation_energy_eV_per_atom": -2.003, "structure_is_from": "the Materials Project"}, {"formula": "Rb2U2O7", "space_group": "Imma", "share_of_atoms": 0.306, "formation_energy_eV_per_atom": -3.013, "structure_is_by_analogy": true}, {"formula": "RbUO3", "space_group": "Pm-3m", "share_of_atoms": 0.278, "formation_energy_eV_per_atom": -3.158, "structure_is_from": "the Materials Project"}], "energy_above_that_mixture_meV_per_atom": -10}, "notes_on_the_results": {"notes": ["The lowest orders that were compared lie within 1 meV per magnetic atom of each other, so in this method the crystal would order only below about 10 K, if at all, unless other pairs of spins couple more strongly.", "Through their 6 O, U1 and U2 each share corners with 2 U (U–O–U 136 to 141°) and 2 Ge. Through its 6 O, U3 shares corners with 2 U (U–O–U 136 to 141°) and 4 Ge. Through its 4 O, each Ge shares corners with 3 U and 1 Ge (Ge–O–Ge 128°). That count leaves out Rb.", "The Rb₂U₂O₇ in the mixture lies 8 meV per atom below a measured form, which is in space group P2_1/c (COD 1529012).", "The relaxed crystal is itself among the listed phases, one from the Materials Project, and the Materials Project or the COD lists a sample in its space group.", "The magnetic order is undecided, since the lowest states are too close to rank with confidence.", "Occupations of the f shells' natural orbitals, out of 1 for each spin, with U = 1 eV on uranium: U1, 0.52, 0.24, 0.23, 0.13, 0.12, 0.06, 0.00 in both spins; U2, 0.50, 0.24, 0.22, 0.14, 0.13, 0.07, 0.00 in both spins; U3, majority 1.00, 0.30, 0.19, 0.17, 0.09, 0.08, 0.06 and minority 0.23, 0.15, 0.14, 0.08 × 2, 0.06, 0.00. These 5f orbitals are found without spin–orbit coupling, which would mix them, so the real states are combinations of them.", "The electrons with a U may settle in several states, and this is the lowest that a search found in this cell.", "The band gap is direct, at the zone-boundary point k = (0.5, 0, 0). Both edges of the gap belong to the majority spin. Here k is in the reciprocal axes of the conventional cell.", "Its band edges weren't searched for again with spin–orbit coupling, so its gap with that may be too wide."]}, "run_times": {"relaxation_and_ground_state": ["The learned potential PET-OMat, first guess at the structure, which DFT may not use (72 atoms): 14 s on 4 vCPUs (Intel Xeon).", "r²SCAN+U single point, 24 runs: from 39 s (72 atoms, 4 k-points, spin-polarised, light settings) to 22 min (72 atoms, 36 k-points, spin-polarised) on 16 vCPUs, summing to 1.8 h.", "r²SCAN+U search for the lowest filling of the orbitals, 2 runs (72 atoms, 4 k-points, spin-polarised, light settings): 48 s to 9.4 min each on 16 vCPUs (AMD EPYC).", "r²SCAN+U relaxation (72 atoms, 8 k-points, spin-polarised, 12 steps): 42 min on 16 vCPUs (Intel Xeon).", "r²SCAN+U single point with band energies, 2 runs (72 atoms, spin-polarised): 4.2 min (6 k-points, bands at 18 k-points) and 7.5 min (36 k-points, bands at 56 k-points) on 16 vCPUs (AMD EPYC).", "r²SCAN+U single point with band energies (72 atoms, 36 k-points, bands at 26 k-points, spin-polarised): 3.0 min on 32 vCPUs (AMD EPYC).", "r²SCAN+U+SOC single point with band energies (72 atoms, 6 k-points, bands at 18 k-points): 37 min on 32 vCPUs (Intel Xeon).", "Together these used 67 vCPU-hours."]}}